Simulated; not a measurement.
{"formula": "Ca2SnSb4", "space_group": "P-4m2", "property": "plasma frequency and Fermi velocity", "method": {"name": "r²SCAN+rVV10", "program": "The DFT code and BoltzTraP2 26.3.1", "known_error": "In our tests on 28 metals, its plasma frequencies missed the measured ones by 13% in the median and were mostly too high, most of all in the magnets Fe and FeSn, at 1.7 and 2.6 times the measured."}, "caution": "Some of these results are doubtful; see the notes after them.", "values": {"plasma_frequency_eV": null, "rms_fermi_velocity_1e5_m_per_s": null, "resistivity_times_mean_free_path_1e-16_ohm_m2": null}, "structure": {"cell": {"a": 4.324, "c": 11.179}, "sites": [["Ca", "2g", 0, 0.5, 0.2752], ["Sn", "1a", 0, 0, 0], ["Sb", "1c", 0.5, 0.5, 0.5], ["Sb", "1d", 0, 0, 0.5], ["Sb", "2g", 0, 0.5, 0.8317]], "relaxed_in": "r²SCAN+rVV10", "starting_structure": "a calculated one from the Alexandria database"}, "ground_state": {"method": "r²SCAN+rVV10", "program": "dft", "energy_above_hull_meV_per_atom": 53, "magnetic_order": "none"}, "notes_on_the_results": {"notes": ["The sums over the Fermi surface are at 300 K, without spin–orbit coupling. The plasma frequency is Drude's, unscreened. All electrons are taken to have one mean free path λ, which isn't calculated. Correlations that make electrons heavier are left out. The figures below failed a check, so they are only a guide, and aren't given as values.", "The plasma frequency is 4.70 eV in the ab plane and 1.28 along c, with a root mean square of 3.91. The root-mean-square velocity is 7.02 × 10⁵ m/s. On their own k-mesh, these sums have 0.35 states per eV and atom at the Fermi level.", "The resistivity times λ is 23.8 × 10⁻¹⁶ Ω m² in the ab plane and 82.7 along c, with a harmonic mean of 31.2.", "These figures aren't settled: between the two densest k-meshes that were used, the lowest, the middle and the highest plasma frequency differ by 0.00, 0.30 and 0.30 eV, and their root mean square by 6%.", "These figures fail our check of the slopes at some points, where the interpolated ones are about 14% too shallow."]}, "run_times": {"this_property": ["r²SCAN+rVV10 single point with band energies (7 atoms, 256 k-points, bands at 50 k-points): 39 s on 4 vCPUs (Intel Xeon).", "r²SCAN+rVV10 single point with band energies, 17 runs (7 atoms, 256 k-points): from 12 s (bands at 105 k-points) to 65 s (bands at 2,306 k-points) on 16 vCPUs, summing to 9.7 min.", "BoltzTraP2, band interpolation and Boltzmann transport, 5 runs (7 atoms): from 4 s (5 bands, 50 irreducible k-points) to 23 s (6 bands, 1,632 irreducible k-points) on 4 vCPUs (Intel Xeon), summing to 52 s.", "BoltzTraP2, band interpolation and Boltzmann transport, 2 runs (7 atoms, 6 bands): 97 s (4,301 irreducible k-points) and 12 min (11,532 irreducible k-points) on 32 vCPUs (AMD EPYC).", "Together these used 9.8 vCPU-hours."]}}